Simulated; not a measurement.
{"formula": "Ca6Ga2NF", "space_group": "Fm-3m", "property": "optical response and colour of a metal", "method": {"name": "r²SCAN", "program": "dft", "known_error": "In our tests on 21 metals, its reflectance near 633 nm missed the measured one by 4 percentage points in the median, but by 19 to 28 in copper, TiN and AuAl₂, and in an earlier test by 38 in VN."}, "notes": ["The spectrum is that of independent particles, without local fields or spin–orbit coupling. The free electrons' damping isn't calculated, but taken as 0.1 eV. The transitions between bands are smeared by 0.1 eV, and their lifetimes, which would smooth peaks and dips, are left out.", "A reflectance is a flat surface's at normal incidence, and the colour is that of its mirror reflection in daylight. They and ε are means over polarisations. The film is free-standing and has that mean ε, and the sunlight is AM1.5G. The sphere is far smaller than the wavelength, and a value for a range is a mean over photon energy.", "These are the figures of the magnetic order that is given, and can change much with that order. The plasma energy and colour can be far off if the moments are false.", "The lowest plasmon is taken as the first energy at which ε₁ rises through zero with an ε₂ under 2, or under 5 if that zero is sharp. The strongest peak of energy loss can lie far higher.", "The remaining notes are on the crystal's structure and ground state.", "r²SCAN can give a metal moments that are too large, or that the real one lacks, and can choose the wrong order."], "caution": "The crystal's structure or ground state is in some doubt; see the notes after the results.", "values": {"unscreened_plasma_energy_of_free_electrons_eV": 3.6, "lowest_plasmon_eV": 1.24, "interband_onset_eV": null, "width_of_clear_window_above_plasmon_eV": 0.0, "reflectance_percent": {"450 nm": 41, "550 nm": 28, "633 nm": 29, "650 nm": 29}, "permittivity_at_633_nm": {"ε1": 6.9, "ε2": 6.6}, "interband_ε2": {"0.5 eV": 3.5, "0.75 eV": 1.6, "1 eV": 1.1, "1.25 eV": 1.2, "1.5 eV": 2.1, "2 eV": 6.7, "3 eV": 12, "5 eV": 5.4}, "colour_CIELAB": {"L*": 61, "a*": 6, "b*": -14, "C*": 15}, "sunlight_absorbed_by_an_opaque_piece_percent": 61, "daylight_through_a_10_nm_film_percent": 51, "absorption_of_a_small_sphere_in_water_um2_per_um3": {"400 to 700 nm": 13, "700 to 1350 nm": 16}, "mean_interband_ε2_from_800_to_2500_nm": 1.6}, "structure": {"cell": {"a": 9.7}, "sites": [["Ca", "24e", 0.2415, 0, 0], ["Ga", "8c", 0.25, 0.25, 0.25], ["N", "4a", 0, 0, 0], ["F", "4b", 0.5, 0.5, 0.5]], "relaxed_in": "r²SCAN", "starting_structure": "a calculated one from the Alexandria database"}, "ground_state": {"method": "r²SCAN", "program": "dft", "energy_above_hull_meV_per_atom": 10, "magnetic_order": "ferromagnetic", "kind_of_order_is_decided_in_this_method": false}, "notes_on_the_results": {"notes": ["With the transitions between bands, the lowest plasmon lies at 1.24 eV, where the mean ε₁ rises through zero and ε₂, with the free electrons' part, is 1.8.", "Up to 8 eV, the mean ε₂ of the transitions between bands has a local peak of 12 at 2.8 eV. It is already over 1 at 0.3 eV, the lowest energy that is looked at, so no onset is given. It is over 1 at the plasmon, so no clear window, in which it would stay under 1, opens there.", "Between 0.5 and 5 eV, a small sphere of it in water absorbs with its most prominent peak at 1.10 eV, where its cross-section for each volume is 57 μm² per μm³ and ε is −3.3 + 2.0i. By 5 eV that cross-section has risen further, to 80. The sphere's plasmon needs ε₁ near −3.5 and a small ε₂.", "The remaining notes are on the crystal's structure and ground state.", "The magnetic order is undecided, since a rougher run with opposed spins, which are slight within the atomic spheres, ended near or below parallel spins and wasn't followed up."]}, "run_times": {"this_property": ["r²SCAN single point with independent-particle optics (10 atoms, 7×7×7 k-mesh, 145 bands, k·p interpolation between the k-points, spin-polarised): 63 s on 4 vCPUs (AMD EPYC)."]}}